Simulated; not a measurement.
{"formula": "Sr3Pd2Ga2", "space_group": "Pbcm", "property": "plasma frequency and Fermi velocity", "method": {"name": "r²SCAN", "program": "The DFT code and BoltzTraP2 26.3.1", "known_error": "In our tests on 28 metals, its plasma frequencies missed the measured ones by 13% in the median and were mostly too high, most of all in the magnets Fe and FeSn, at 1.7 and 2.6 times the measured."}, "notes": ["BoltzTraP2 interpolated the bands from 935 irreducible k-points. The sums over the Fermi surface are at 300 K, without spin–orbit coupling. The plasma frequency is Drude's, unscreened. All electrons are taken to have one mean free path λ, which isn't calculated. Correlations that make electrons heavier are left out."], "values": {"plasma_frequency_eV": 1.99, "rms_fermi_velocity_1e5_m_per_s": 2.57, "resistivity_times_mean_free_path_1e-16_ohm_m2": 36.1, "lowest_plasma_frequency_eV": 1.36, "highest_plasma_frequency_eV": 2.56, "resistivity_times_mean_free_path_along_best_axis_1e-16_ohm_m2": 25.1, "resistivity_times_mean_free_path_along_worst_axis_1e-16_ohm_m2": 63.6}, "structure": {"cell": {"a": 6.096, "b": 8.301, "c": 14.208}, "sites": [["Sr", "4d", 0.143, 0.2376, 0.25], ["Sr", "8e", 0.3588, 0.6077, 0.5987], ["Pd", "8e", 0.1268, 0.5288, 0.0902], ["Ga", "4c", 0.1155, 0.25, 0], ["Ga", "4d", 0.3329, 0.5878, 0.25]], "relaxed_in": "r²SCAN", "starting_structure": "a calculated one from the Alexandria database"}, "ground_state": {"method": "r²SCAN", "program": "dft", "energy_above_hull_meV_per_atom": 4, "magnetic_order": "none"}, "notes_on_the_results": {"notes": ["The plasma frequency is 2.56 eV along b, 1.87 along c and 1.36 along a, with a root mean square of 1.99. On their own k-mesh, these sums have 0.59 states per eV and atom at the Fermi level.", "The resistivity times λ is 25.1 × 10⁻¹⁶ Ω m² along b, 36.3 along c and 63.6 along a, with a harmonic mean of 36.1."]}, "run_times": {"this_property": ["r²SCAN single point with band energies, 10 runs (28 atoms, 105 k-points): from 52 s (bands at 376 k-points) to 4.1 min (bands at 150 k-points) on 16 vCPUs, summing to 17 min.", "BoltzTraP2, band interpolation and Boltzmann transport, 5 runs (28 atoms, 11 bands): from 2 s (30 irreducible k-points) to 6 s (935 irreducible k-points) on 4 vCPUs (AMD EPYC), summing to 15 s.", "Together these used 4.5 vCPU-hours."]}}